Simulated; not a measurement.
{"formula": "Mn2Au6Al", "space_group": "P4_2/mnm", "property": "magnetic ground state among collinear orders", "method": {"name": "r²SCAN", "program": "dft", "known_error": "On metals of V to Ni other than oxides and halides in our tests, it told rightly whether a magnet has a net moment or is an antiferromagnet in 82 of 96, made strong magnets' net moments 14% too large on average, and gave moments to 13 of 22 that have no magnetic order. Its competing phases and elements may have used any of our builds. Put on one zero, their energies agreed within 0.13 meV per atom in nine of ten, but about one magnetic run in fifty ended in another state."}, "notes": ["The moments are spins alone, and a site's is that within a sphere whose radius is about 0.4 of its atom's shortest bond.", "A label such as Au2 counts that element's sites, in the structure's order.", "The values with spin–orbit coupling rest on a further run, with no atom moved and the spins started along c. All the others leave it out.", "Plain r²SCAN's moments in the antiferromagnetic metals that we tested were about right where the measured ones are large, but 1 to 2 μB too high where those are about 2 μB or less. Plain r²SCAN also gives moments, small or large, to many metals that have no magnetic order."], "caution": "Some of these results are doubtful; see the notes after them.", "values": {"magnetic_order": "antiferromagnetic", "kind_of_order_is_decided_in_this_method": true, "net_moment_μB_per_formula_unit": 0.0, "site_moments_μB": {"Mn": [4.22, -4.22], "Au2": [0.06, -0.06, 0.02, -0.02]}, "with_spin_orbit": {"sizes_of_spin_moments_μB": {"Mn": 4.19}}, "without_it_on_the_same_k_points": {"sizes_of_spin_moments_μB": {"Mn": 4.2}}, "list_of_orders": [{"order": "the ground state's order (spins opposed in none of the Mn–Mn pairs at 4.30 Å, all at 4.70 Å and none at 6.02 Å)", "energy_meV_per_magnetic_atom": -1.8}, {"order": "parallel spins", "energy_meV_per_magnetic_atom": 0}, {"order": "spins opposed in half of the Mn–Mn pairs at 4.30 Å, 1/4 at 4.70 Å and 1/4 at 6.02 Å", "energy_meV_per_magnetic_atom": 16.6}, {"order": "spins opposed in all of the Mn–Mn pairs at 4.30 Å, none at 4.70 Å and all at 6.02 Å", "energy_meV_per_magnetic_atom": 18.2}]}, "structure": {"cell": {"a": 8.334, "c": 4.318}, "sites": [["Mn", "4f", 0.3019, 0.3019, 0], ["Au", "4g", 0.3709, 0.6291, 0], ["Au", "8i", 0.0268, 0.6768, 0], ["Al", "2a", 0, 0, 0]], "relaxed_in": "r²SCAN", "starting_structure": "a calculated one from the Alexandria database"}, "ground_state": {"method": "r²SCAN", "program": "dft", "energy_above_hull_meV_per_atom": 8}, "notes_on_the_results": {"notes": ["By their coarse meshes of k-points, the list's energies can be several meV off.", "Spins are parallel out to 4.32 Å, and opposed in all of the Mn–Mn pairs at 4.67 Å and in half at 4.77 Å.", "This is the lowest state found from 13 collinear starts. The list's distances and energies, per Mn, are from rougher runs with fewer k-points, on the structure relaxed from parallel spins. With the two compared states relaxed and with the full k-points, this state lies 4.7 meV per Mn below parallel spins. The list leaves out further states, from +21 up."]}}